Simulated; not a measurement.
{"material": "amorphous LaSmO₃ on GaN", "family": "amorphous insulators on GaN and silicon carbide", "design": {"channel": "GaN", "host": "Sm", "guest": "La", "share": 0.5, "nitrogen": 0}, "what": "one cell of amorphous LaSmO₃", "formula": "La19Sm19O57", "method": "Quenched from the melt with the learned potential PET-MAD, which also gave the vibrations, and relaxed with its cell in r²SCAN (our DFT code). The gap with vibrations is from one snapshot, so its difference from the gap at rest is noisy. A gap is at Γ. It passes over one filled level for every 20 anions, and up to as many empty ones that are spread over fewer than ten atoms. The optical permittivity is from r²SCAN in VASP.", "check_against_measurements": {"summary": "Barriers for holes were compared with 18 photoemission values from three groups, mostly of simple oxides on GaN. A change of insulator within one group's values was 0.63 eV off, against 1.03 eV for predicting no change, but among the metal oxides alone it was hardly better than predicting no change. Barriers for electrons failed the same check (1.6 eV off, no better than no change), and oxynitrides, the interface's own dipole and the other properties are unchecked.", "properties": {"barrier for holes": {"bar": "missed, with an error in a change of 0.63 eV, where 0.5 was allowed and predicting no change gives 1.03", "least_change_taken_as_resolved": "0.65 eV"}}, "failed": {"barrier for electrons": "an error in a change of 1.63 eV, against a bar of 0.50 and 1.60 for predicting no change"}}, "known_limit": "Against 12 measured cases on GaN and SiC, ten of this method's conduction edges were within about 0.8 eV, as often high as low. MgO's was about 3 eV too low, and that of an oxide of Al and Ti 1.5 eV too high. So a change in the barrier for electrons between insulators was no better than predicting none. Where our DFT code holds a lanthanide's 4f shell in the core, it uses pslibrary's PAW files with an added f projector. That projector was set by agreement with VASP, so a repeat in VASP isn't wholly independent.", "caveats": ["The learned potential treated Sm as Y. DFT has Sm with its 4f shell in the core, so the edges leave out any 4f levels.", "By our own rule, a cell is partly crystallised if its cations' strongest Bragg peak is over half a perfect crystal's. Glassy ones have 0.15 to 0.4 of it, and some lie between.", "The hybrid's gaps of these glasses can miss those of real films by about 2 eV either way. Silica's is 9.9 eV against a measured 8.9 (Afanas'ev and Stesmans, 2000), and MgO's barriers on GaN are 2.3 eV for holes and 0.1 for electrons, against a measured 1.2 and 2.8 (Supardan and colleagues, 2019)."], "quench_ps": 13.8, "partly_crystallised": false, "density_g_cm3": 6.605, "optical_permittivity_zz": 4.188, "gap_ev": {"r2scan": 3.876, "hse06": 4.852, "dielectric_dependent_pbe0": 5.488, "dielectric_dependent_pbe0_with_vibrations": 5.168}, "cations": {"La": {"anions_around": 6.211, "median_bond_angstrom": 2.44}, "Sm": {"anions_around": 5.895, "median_bond_angstrom": 2.361}}, "largest_force_left_ev_angstrom": 0.017, "structure_from_learned_potential": {"lattice_angstrom": [[11.56, 0.0, 0.0], [0.0, 11.56, 0.0], [0.0, 0.0, 11.56]], "sites_fractional": [["O", 0.6741, 0.7211, 0.4119], ["La", 0.7107, 0.6979, 0.2198], ["O", 0.2884, 0.2541, 0.8106], ["O", 0.0528, 0.1768, 0.79], ["La", 0.3931, 0.9615, 0.644], ["O", 0.7175, 0.7867, 0.7348], ["O", 0.6536, 0.913, 0.2616], ["O", 0.143, 0.6528, 0.5525], ["O", 0.128, 0.8398, 0.2897], ["O", 0.8626, 0.0448, 0.8397], ["O", 0.6514, 0.5876, 0.5973], ["O", 0.0664, 0.3891, 0.3974], ["O", 0.2042, 0.36, 0.6075], ["Sm", 0.5524, 0.5392, 0.445], ["La", 0.7391, 0.4608, 0.7239], ["La", 0.2054, 0.0029, 0.1657], ["O", 0.1521, 0.3953, 0.0867], ["Sm", 0.6099, 0.3275, 0.2446], ["O", 0.0121, 0.0652, 0.244], ["O", 0.372, 0.4714, 0.0249], ["Sm", 0.3481, 0.0972, 0.9], ["La", 0.0379, 0.2673, 0.2271], ["La", 0.7208, 0.0684, 0.4071], ["Sm", 0.1572, 0.777, 0.6901], ["O", 0.4399, 0.7833, 0.5593], ["Sm", 0.1203, 0.2856, 0.9237], ["O", 0.9542, 0.2422, 0.0394], ["O", 0.8767, 0.3588, 0.6108], ["O", 0.993, 0.8264, 0.7553], ["O", 0.3801, 0.9418, 0.2992], ["Sm", 0.3452, 0.4273, 0.7346], ["La", 0.679, 0.9748, 0.7902], ["O", 0.2304, 0.9996, 0.7707], ["Sm", 0.5462, 0.226, 0.6145], ["O", 0.5413, 0.3547, 0.7588], ["O", 0.2087, 0.9022, 0.5457], ["Sm", 0.1762, 0.5615, 0.9673], ["Sm", 0.5314, 0.8425, 0.3956], ["O", 0.4523, 0.5899, 0.8169], ["O", 0.5119, 0.6803, 0.0691], ["O", 0.2579, 0.2006, 0.2786], ["O", 0.8925, 0.5941, 0.7132], ["Sm", 0.1866, 0.1794, 0.6517], ["Sm", 0.0455, 0.9885, 0.8371], ["O", 0.2305, 0.7099, 0.8459], ["O", 0.5483, 0.1477, 0.2742], ["Sm", 0.5401, 0.7044, 0.7013], ["La", 0.5327, 0.0044, 0.1289], ["Sm", 0.3737, 0.5879, 0.187], ["O", 0.1535, 0.4522, 0.8192], ["O", 0.5369, 0.0153, 0.4919], ["Sm", 0.5483, 0.529, 0.9658], ["O", 0.0226, 0.1272, 0.5619], ["La", 0.8225, 0.3905, 0.4136], ["Sm", 0.3995, 0.1107, 0.3773], ["O", 0.7867, 0.2262, 0.2988], ["La", 0.8577, 0.4292, 0.024], ["O", 0.0608, 0.9619, 0.0201], ["La", 0.0315, 0.9761, 0.432], ["La", 0.0316, 0.5714, 0.3117], ["O", 0.7323, 0.5671, 0.9089], ["O", 0.799, 0.3098, 0.848], ["La", 0.2639, 0.7513, 0.4116], ["O", 0.4543, 0.6772, 0.3335], ["La", 0.0417, 0.485, 0.6245], ["Sm", 0.3749, 0.7725, 0.9488], ["La", 0.617, 0.2366, 0.914], ["La", 0.0219, 0.7786, 0.1058], ["La", 0.8688, 0.0494, 0.056], ["O", 0.6753, 0.5022, 0.2989], ["O", 0.4051, 0.4763, 0.5538], ["O", 0.3595, 0.9462, 0.0278], ["O", 0.2472, 0.6957, 0.0887], ["La", 0.2745, 0.3912, 0.4224], ["O", 0.9142, 0.4352, 0.2148], ["O", 0.2193, 0.163, 0.0311], ["Sm", 0.8842, 0.1902, 0.6997], ["O", 0.7131, 0.1291, 0.634], ["O", 0.6174, 0.3335, 0.4667], ["O", 0.4609, 0.1886, 0.0358], ["O", 0.6492, 0.3792, 0.0601], ["La", 0.8185, 0.7274, 0.5502], ["O", 0.9106, 0.5693, 0.4665], ["O", 0.2357, 0.5648, 0.3217], ["O", 0.3621, 0.1684, 0.5553], ["O", 0.5064, 0.1012, 0.7744], ["Sm", 0.8601, 0.7122, 0.8606], ["O", 0.4796, 0.8568, 0.8033], ["O", 0.6726, 0.0522, 0.9907], ["Sm", 0.3299, 0.3057, 0.1174], ["O", 0.9885, 0.6109, 0.9864], ["O", 0.849, 0.9232, 0.4735], ["O", 0.8967, 0.7095, 0.2413], ["O", 0.8505, 0.8362, 0.0136], ["O", 0.4297, 0.4033, 0.2618]]}, "structure_after_r2scan": {"lattice_angstrom": [[11.37, 0.064, -0.14], [0.064, 12.007, 0.437], [-0.14, 0.437, 11.818]], "sites_fractional": [["O", 0.6821, 0.705, 0.4061], ["La", 0.7054, 0.6854, 0.215], ["O", 0.2825, 0.256, 0.8036], ["O", 0.0534, 0.1594, 0.7913], ["La", 0.3983, 0.9669, 0.6342], ["O", 0.715, 0.8035, 0.7291], ["O", 0.6393, 0.8688, 0.228], ["O", 0.1899, 0.6492, 0.5864], ["O", 0.132, 0.844, 0.2903], ["O", 0.8561, 0.053, 0.8372], ["O", 0.6439, 0.6062, 0.6096], ["O", 0.0578, 0.382, 0.3767], ["O", 0.1907, 0.3595, 0.6023], ["Sm", 0.5552, 0.537, 0.4616], ["La", 0.7423, 0.4604, 0.7137], ["La", 0.2042, 0.0071, 0.1752], ["O", 0.1332, 0.3886, 0.0785], ["Sm", 0.6263, 0.3273, 0.2347], ["O", 0.0013, 0.0642, 0.243], ["O", 0.3647, 0.4676, 0.0378], ["Sm", 0.3462, 0.0946, 0.8976], ["La", 0.0148, 0.2606, 0.231], ["La", 0.7296, 0.0818, 0.4424], ["Sm", 0.1802, 0.7871, 0.6972], ["O", 0.4358, 0.7883, 0.5659], ["Sm", 0.1051, 0.2802, 0.9162], ["O", 0.936, 0.2354, 0.0437], ["O", 0.9002, 0.3719, 0.6152], ["O", 0.9945, 0.8253, 0.7123], ["O", 0.3891, 0.9572, 0.2949], ["Sm", 0.3309, 0.4305, 0.7319], ["La", 0.6791, 0.9776, 0.8001], ["O", 0.2353, 0.0007, 0.7591], ["Sm", 0.5307, 0.2562, 0.632], ["O", 0.5354, 0.3731, 0.7861], ["O", 0.2116, 0.9081, 0.5346], ["Sm", 0.1818, 0.5543, 0.9659], ["Sm", 0.5401, 0.839, 0.393], ["O", 0.4067, 0.6039, 0.8229], ["O", 0.514, 0.6621, 0.0706], ["O", 0.2416, 0.1919, 0.2784], ["O", 0.8931, 0.5977, 0.6971], ["Sm", 0.1771, 0.1738, 0.6457], ["Sm", 0.034, 0.9645, 0.8343], ["O", 0.1868, 0.7567, 0.889], ["O", 0.5772, 0.1436, 0.2836], ["Sm", 0.5373, 0.7124, 0.7167], ["La", 0.5366, 0.0092, 0.1355], ["Sm", 0.3816, 0.5733, 0.202], ["O", 0.1452, 0.4563, 0.8153], ["O", 0.5424, 0.0026, 0.4891], ["Sm", 0.5374, 0.5206, 0.955], ["O", 0.0052, 0.12, 0.5543], ["La", 0.8344, 0.4034, 0.425], ["Sm", 0.4101, 0.1175, 0.3729], ["O", 0.7962, 0.2438, 0.3335], ["La", 0.8614, 0.4365, 0.0123], ["O", 0.0743, 0.9688, 0.0251], ["La", 0.0313, 0.9727, 0.432], ["La", 0.0307, 0.5612, 0.2789], ["O", 0.7226, 0.5709, 0.8885], ["O", 0.8017, 0.3108, 0.8401], ["La", 0.2611, 0.7429, 0.4183], ["O", 0.4446, 0.6793, 0.3446], ["La", 0.0505, 0.5045, 0.618], ["Sm", 0.3692, 0.7801, 0.9659], ["La", 0.6267, 0.2354, 0.9216], ["La", 0.0432, 0.7759, 0.0823], ["La", 0.8831, 0.0469, 0.0552], ["O", 0.6589, 0.4934, 0.3078], ["O", 0.4172, 0.4245, 0.5566], ["O", 0.3632, 0.946, 0.0394], ["O", 0.2415, 0.6742, 0.1055], ["La", 0.2657, 0.3733, 0.4216], ["O", 0.8914, 0.4374, 0.2005], ["O", 0.2182, 0.1645, 0.0273], ["Sm", 0.88, 0.1963, 0.6964], ["O", 0.704, 0.1319, 0.6309], ["O", 0.6592, 0.374, 0.5373], ["O", 0.4649, 0.1905, 0.0398], ["O", 0.6559, 0.3794, 0.0522], ["La", 0.8211, 0.7303, 0.5456], ["O", 0.9338, 0.5855, 0.4492], ["O", 0.2339, 0.5543, 0.3387], ["O", 0.3638, 0.1684, 0.5502], ["O", 0.5142, 0.1158, 0.7855], ["Sm", 0.8658, 0.708, 0.8426], ["O", 0.4695, 0.8639, 0.8082], ["O", 0.6801, 0.0481, 0.9988], ["Sm", 0.3214, 0.2974, 0.1189], ["O", 0.986, 0.6026, 0.9844], ["O", 0.8412, 0.9191, 0.4618], ["O", 0.9001, 0.7047, 0.1993], ["O", 0.8966, 0.8504, 0.9532], ["O", 0.4272, 0.3735, 0.2738]]}, "run_times": ["r²SCAN and HSE06 on the channel's crystal in our DFT code (4 atoms): 11 s on 16 vCPUs (Intel Xeon).", "melt, quench and vibrations of the glass with PET-MAD, 6 runs (95 atoms): 1,414 to 2,015 s each on 4 vCPUs (AMD EPYC).", "r²SCAN relaxation of the glass in our DFT code, 6 runs (95 atoms): 332 to 1,106 s each on 16 vCPUs (Intel Xeon).", "levels of the glass in our DFT code, once with HSE06 and twice with dielectric-dependent PBE0, 6 runs (95 atoms): 405 to 576 s each on 16 vCPUs (Intel Xeon).", "melt and quench of the insulator on the channel with PET-MAD, 10 runs (272 atoms): 841 to 1,545 s each on 16 vCPUs (AMD EPYC, Intel Xeon).", "r²SCAN relaxation of the stack in our DFT code, 10 runs (362 atoms): 567 to 1,617 s each on 16 vCPUs (Intel Xeon)."]}